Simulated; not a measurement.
{"formula": "TlYSe2", "space_group": "R-3m", "property": "infrared spectrum", "method": {"name": "r²SCAN+rVV10, from the harmonic vibrations at Γ and the Born charges, with the response to a field in r²SCAN", "program": "dft", "known_error": "In our tests of r²SCAN on 200 measured infrared and Raman lines of 41 crystals, half of the frequencies were within 1.6% and nine in ten within 7%, soft ones worst, but no intensity was compared with a measurement."}, "notes": ["By symmetry, the optical modes are A1g + Eg, seen in Raman spectra alone; and 2A2u + 2Eu, seen in infrared spectra alone.", "Only a few kinds of bond are examined in naming a mode's motion, so it may also stretch others.", "The lines are at their harmonic, transverse frequencies. Stability away from Γ wasn't calculated. Intensities are areas, averaged over directions and for a mole of the formula as it's written. A relative one has the largest as 100, and is null where symmetry forbids the line. Brackets give the direction of the field that is absorbed. Only the main shares of the kinetic energy are given.", "The values leave out spin–orbit coupling.", "The remaining notes are on the crystal's structure and ground state.", "The gap in r²SCAN+rVV10 is typically 20 to 30% too narrow, by our tests."], "values": {"infrared_active_lines": 4, "strongest_line_cm-1": 150, "its_intensity_km_per_mol": 784, "total_intensity_km_per_mol": 1165, "highest_polar_longitudinal_frequency_cm-1": 232, "lines": [{"frequency_cm-1": 47, "symmetry": "Eu (⊥ c)", "relative_intensity": 4, "raman_active": false, "kinetic_energy": "Tl 55%, Se 26%, Y 19%"}, {"frequency_cm-1": 69, "symmetry": "A2u (∥ c)", "relative_intensity": 19, "raman_active": false, "kinetic_energy": "Tl 53%, Se 42%"}, {"frequency_cm-1": 130, "symmetry": "Eg", "relative_intensity": null, "raman_active": true, "kinetic_energy": "Se 100%"}, {"frequency_cm-1": 150, "symmetry": "Eu (⊥ c)", "relative_intensity": 100, "raman_active": false, "kinetic_energy": "Y 61%, Se 39%", "motion": "stretches Y–Se"}, {"frequency_cm-1": 165, "symmetry": "A1g", "relative_intensity": null, "raman_active": true, "kinetic_energy": "Se 100%"}, {"frequency_cm-1": 201, "symmetry": "A2u (∥ c)", "relative_intensity": 25, "raman_active": false, "kinetic_energy": "Y 75%, Se 23%", "motion": "stretches Y–Se"}]}, "structure": {"cell": {"a": 4.141, "c": 23.077}, "sites": [["Tl", "3a", 0, 0, 0], ["Y", "3b", 0, 0, 0.5], ["Se", "6c", 0, 0, 0.2354]], "relaxed_in": "r²SCAN+rVV10", "starting_structure": "a calculated one from the Materials Project"}, "ground_state": {"method": "r²SCAN+rVV10", "program": "dft", "energy_above_hull_meV_per_atom": 0, "magnetic_order": "none"}, "notes_on_the_results": {"notes": ["The Born charges, as means over directions and each element's atoms, are 2.18 for Tl, 3.67 for Y and −2.93 for Se. A line's dipole needn't follow from the mean Born charges, since their principal values run from 1.69 to 3.17 for Tl and from 2.75 to 4.12 for Y."]}, "run_times": {"this_property": ["r²SCAN+rVV10 finite-difference Γ-point phonons with their ground state (4 atoms, 196 k-points): 13 s on 16 vCPUs (AMD EPYC).", "r²SCAN DFPT permittivity and Born charges with their ground state (4 atoms, 196 k-points, further k-points of its own for the field's response): 28 s on 4 vCPUs (Intel Xeon Platinum 8488C).", "Together these used 5.3 vCPU-minutes."]}}